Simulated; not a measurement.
{"step": "TiCl2* → TiCl* + Cl*", "face": "Ti₅Si₃(0001)", "about": "Part of a network of reactions for the thermal atomic layer deposition of Ti5Si3 on itself. The slab was cut from the crystal at rev-vdW-DF2's lattice (a = 7.444, c = 5.105 Å), and is 7.7 Å thick, with its lowest 53% of atoms held and Si and Ti outermost. In rev-vdW-DF2 it had the lowest surface energy of 13 endings of 3 low-index faces that aren't polar, each in its smallest cell, at chemical potentials midway between those of the film's equilibria with its two neighbouring solids. It's a magnet in rev-vdW-DF2, with up to 0.3 μB on an atom, and the learned potentials that proposed its structures take no spin. In rev-vdW-DF2's tests of this slab with Cl, CO and an adatom, a finer k-mesh than the energies' moved an energy of adsorption by up to 0.005 eV (0.2%), and more held layers by 0.08 eV (3.8%), where the percentages are of those energies' mean size. The moments lie in the slab's held underside, and the calculated crystal has none. They vary by a few μB a cell with the method and the k-mesh, at little cost in energy. r²SCAN+rVV10 would make the clean slab a stronger magnet, and 10 meV an atom lower than without spin, but that state isn't used.", "method": "Plane-wave PAW DFT in our DFT code. rev-vdW-DF2 made the structures and vibrations, from starts that learned potentials proposed, and r²SCAN+rVV10, optB88-vdW and RPBE are single points on those structures. optB88-vdW is close kin to rev-vdW-DF2, so their agreement shows little, and RPBE has no dispersion, so it binds large fragments too weakly. A star marks what is adsorbed. Each fragment is alone in its cell on a clean face, where a film that grows is crowded and rough. Energies are electronic, with no zero-point energy unless they say so. The slab is Ti54Si36, with its lowest 48 atoms held, in a cell of 1.44 nm² by 25 Å, with a dipole correction. Its k-mesh is 2×2 shifted for structures and 3×3 shifted for energies, which are extrapolated from a Gaussian smearing of 0.2 eV. Each energy had a search for lower electronic states. rev-vdW-DF2's also tested for a magnet, and the other methods have spin only where it found one. Wavenumbers are with the slab held still, so by the reduced mass the stretch of a bond to one of its atoms is too low, by up to about half where that atom is much the lighter. Reactants and products are each at their lowest found, and apart, from runs that aren't among those timed here. Atoms count as bonded within 1.22 times the sum of their covalent radii plus 0.1 Å, and hollows of different stacking aren't told apart.", "search": "The learned potential PET-MAD began 18 scans and 40 guesses with the bonds half made, and refined the lowest, which it also tried at 24 other places. Another learned potential climbed from 32 copies of the lowest tops. DFT tried 1 of the lowest paths, and a lower one may exist. Moves between sites and conformers are taken to be faster than the step. One calculator jumped between all these structures, which is the likely cause of any warning on its trajectory's energy.", "known_errors": ["Against 15 barriers of small molecules on Ru, Rh, Ir and NiAl, derived from measurements (three are those of functionals that match molecular beams, one of them RPBE), the mean absolute error was 0.41 eV (46% of the mean size) in rev-vdW-DF2, 0.50 (55%) in r²SCAN+rVV10, 0.35 (39%) in optB88-vdW and 0.16 (18%) in RPBE. On average rev-vdW-DF2 put the 7 from the gas 0.56 eV (77%) too low, the 5 splittings on the surface 0.29 eV (31%) too low and the 3 recombinations 0.28 eV (22%) too high. In rev-vdW-DF2, 29 differences between them of over 0.2 eV (0.87 on average) were 58% off, and 86% had the right sign. So rev-vdW-DF2 missed our pass mark (0.2 eV and 25%, with differences under 50% off and 85% right in sign). RPBE met it. Trends between faces are barely tested. No measured case had a halogen, a precursor or a large ligand, or was on Mo or a silicide.", "In all 26 whole reactions that were checked against tabulated enthalpies (of metal halides, carbonyls and RuO₄), all four methods put the way from the gaseous precursor to the film too far uphill, by a mean 1.6 to 1.9 eV a molecule (47% to 57% of the mean size). Their spread doesn't show this error, and how it's shared among the steps is unknown.", "A random 162 steps were searched again on PET-MAD alone, about three times as hard and from another seed. In rev-vdW-DF2 its top was over 0.1 eV lower (about 14% of a typical barrier) in 24, and that much higher in 11. Only 10 of the lower ones were converged saddles that lead to the products, and those were at most 0.5 eV lower.", "As a test of the program alone, VASP made r²SCAN+rVV10 single points on the same structures for 1099 steps of smaller fragments without spin. Its barriers differed from our DFT code's by a mean 0.004 eV (0.6% of their mean size), and by at most 0.03."], "outcome": "The top is a saddle that was converged on DFT's forces, with a negative curvature along its mode. DFT relaxations from its two sides gave the structures before and after it. Those could stop at 0.05 eV/Å, so either may be a shelf and no true minimum.", "top_above_the_reactants_eV": {"rev-vdW-DF2": 0.35, "r²SCAN+rVV10": 0.39, "optB88-vdW": 0.33, "RPBE": 0.38, "range": "0.06 eV, 17% of their mean size (0.06 eV without RPBE)"}, "reaction_energy_eV": {"rev-vdW-DF2": -0.51, "r²SCAN+rVV10": -0.51, "optB88-vdW": -0.47, "RPBE": -0.37, "range": "0.14 eV, 30% of their mean size (0.04 eV without RPBE)", "signs": "agree"}, "rates": {"about": "By transition-state theory, at kT/h over the highest in free energy of the top and the two sides, with no tunnelling, diffusion or count of equivalent paths. Where two fragments meet, a constant is per site, and is to be multiplied by both coverages. The adsorbate's atoms vibrate harmonically on a rigid slab, with imaginary modes and those under 50 cm⁻¹ raised to that, which understates the entropy of what is loosely bound.", "°C": [200, 300, 400], "forward": {"rev-vdW-DF2_zero_point_change_to_the_top_eV": -0.01, "rev-vdW-DF2_prefactor_over_the_top_at_300_°C_per_s": "3.7e+12", "log10_rate_constant_per_s": {"rev-vdW-DF2": [9.0, 9.6, 10.1], "r²SCAN+rVV10": [8.6, 9.3, 9.8], "optB88-vdW": [9.1, 9.7, 10.2], "RPBE": [8.7, 9.4, 9.8], "range": [0.5, 0.4, 0.4], "range_without_RPBE": [0.5, 0.4, 0.4]}}, "backward": {"rev-vdW-DF2_zero_point_change_to_the_top_eV": -0.02, "rev-vdW-DF2_prefactor_over_the_top_at_300_°C_per_s": "8.9e+12", "log10_rate_constant_per_s": {"rev-vdW-DF2": [4.0, 5.6, 6.7], "r²SCAN+rVV10": [3.6, 5.3, 6.4], "optB88-vdW": [4.6, 6.1, 7.1], "RPBE": [5.2, 6.6, 7.5], "range": [1.6, 1.3, 1.1], "range_without_RPBE": [1.0, 0.8, 0.7]}}}, "in_rev-vdW-DF2": {"apart": {"TiCl2*": "Ti to 3 Si and 4 Ti; Cl to 1 Ti (×2)", "TiCl*": "Ti to 3 Si and 4 Ti; Cl to 1 Ti", "Cl*": "Cl to 3 Ti"}, "along_the_path": {"before": {"eV_against_the_top_on_the_structures_mesh": -0.34, "parting_Ti1–Cl2_Å": 2.42, "bonded": "Ti to 3 Si and 4 Ti; Cl to 1 Ti (×2)"}, "top": {"eV_against_the_top_on_the_structures_mesh": 0.0, "parting_Ti1–Cl2_Å": 2.83, "bonded": "Ti to 3 Si and 4 Ti; Cl to 1 Ti (×2)"}, "after": {"eV_against_the_top_on_the_structures_mesh": -0.84, "parting_Ti1–Cl2_Å": 4.32, "bonded": "Ti to 3 Si and 4 Ti; Cl to 3 Ti; Cl to 1 Ti"}}, "at_the_top": {"bonds_to_the_slab_Å": {"Ti1–Ti(s)": [2.56, 2.96, 3.07, 3.39], "Ti1–Si(s)": [2.62, 2.68, 2.73], "Cl2–Ti(s)": [2.44], "Cl3–Ti(s)": [2.45]}, "own_bonds_Å": {"Ti1–Cl2": 2.83, "Ti1–Cl3": 2.43}, "bader_charge_e": -0.24, "bader_charges_e": {"Ti1": 1.15, "Cl2": -0.7, "Cl3": -0.68}, "work_function_eV": {"clean": 4.54, "with_it": 4.57}, "d_band_centre_of_the_bonded_atoms_when_clean_eV": 1.02, "moment_of_the_cell_μB": {"clean": 2.07, "with_it": 4.37}, "largest_move_of_a_slab_atom_Å": 0.39, "wavenumbers_cm-1": "84i 81 89 115 120 178 209 229 298", "structure_Å": "Ti1 0.00 0.00 1.26; Cl2 -1.35 -2.37 2.00; Cl3 -1.63 1.37 2.45; Ti(s) 0.30 0.05 -1.28; Ti(s) -1.92 1.91 0.08; Ti(s) 2.90 1.01 -0.18; Ti(s) -0.31 -2.70 -0.18; Si(s) -1.94 -0.63 -0.37; Si(s) 0.61 2.33 -0.02; Si(s) 2.01 -1.36 0.14"}}, "doubts": ["Some of these results are doubtful; see the notes after them."], "notes_on_the_results": {"doubts": ["TiCl2* has no spin in r²SCAN+rVV10, which would make the slab a stronger magnet. Its energy includes rev-vdW-DF2's change with spin less the clean slab's, of -0.05 eV.", "TiCl2* had the program's warning on its electronic state: unconfirmed state.", "TiCl* has no spin in r²SCAN+rVV10, which would make the slab a stronger magnet. Its energy includes rev-vdW-DF2's change with spin less the clean slab's, of -0.07 eV.", "Cl* has no spin in r²SCAN+rVV10, which would make the slab a stronger magnet. Its energy includes rev-vdW-DF2's change with spin less the clean slab's, of -0.03 eV.", "Cl* had the program's warning on its electronic state: unconfirmed state.", "The top has no spin in r²SCAN+rVV10, which would make the slab a stronger magnet. Its energy includes rev-vdW-DF2's change with spin less the clean slab's, of -0.08 eV."]}, "run_times": ["a search for a fragment's poses with the learned potential PET-MAD (93 atoms): 455 s on 16 vCPUs (AMD EPYC).", "a search for a step's saddles with the learned potential PET-MAD (93 atoms): 488 s on 16 vCPUs (AMD EPYC).", "rev-vdW-DF2 search for a saddle and its ends in our DFT code, with the learned potential PET-MAD choosing the steps (93 atoms): 1,949 s on 16 vCPUs (Intel Xeon).", "rev-vdW-DF2 relaxation of a slab in our DFT code (90 atoms): 360 s on 16 vCPUs (AMD EPYC).", "rev-vdW-DF2 single point on a slab in our DFT code, with a search for lower electronic states, 5 runs (90 to 93 atoms): 38 to 9,352 s each on 16 vCPUs (AMD EPYC, Intel Xeon).", "r²SCAN+rVV10 single point on a slab in our DFT code, with a search for lower electronic states, 2 runs (90 to 93 atoms): 253 to 334 s each on 16 vCPUs (AMD EPYC, Intel Xeon).", "optB88-vdW single point on a slab in our DFT code, with a search for lower electronic states, 2 runs (90 to 93 atoms): 889 to 1,254 s each on 16 vCPUs (AMD EPYC, Intel Xeon).", "RPBE single point on a slab in our DFT code, with a search for lower electronic states, 2 runs (90 to 93 atoms): 1,146 to 1,175 s each on 16 vCPUs (AMD EPYC, Intel Xeon).", "searches for saddles and their ends with a learned potential, and not DFT (93 atoms): 22 s on one shared H100.", "rev-vdW-DF2 force constants of an adsorbate by finite differences in our DFT code (93 atoms): 1,201 s on 16 vCPUs (Intel Xeon)."]}